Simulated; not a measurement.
{"formula": "SrNiAgGe2", "space_group": "I-4m2", "property": "plasma frequency and Fermi velocity", "method": {"name": "r²SCAN", "program": "The DFT code and BoltzTraP2 26.3.1", "known_error": "In our tests on 28 metals, its plasma frequencies missed the measured ones by 13% in the median and were mostly too high, most of all in the magnets Fe and FeSn, at 1.7 and 2.6 times the measured."}, "notes": ["BoltzTraP2 interpolated the bands from 180 irreducible k-points. The sums over the Fermi surface are at 300 K, without spin–orbit coupling. The plasma frequency is Drude's, unscreened. All electrons are taken to have one mean free path λ, which isn't calculated. Correlations that make electrons heavier are left out."], "values": {"plasma_frequency_eV": 4.87, "rms_fermi_velocity_1e5_m_per_s": 5.46, "resistivity_times_mean_free_path_1e-16_ohm_m2": 12.5, "lowest_plasma_frequency_eV": 4.59, "highest_plasma_frequency_eV": 5.38, "resistivity_times_mean_free_path_along_best_axis_1e-16_ohm_m2": 11.4, "resistivity_times_mean_free_path_along_worst_axis_1e-16_ohm_m2": 13.2}, "structure": {"cell": {"a": 4.347, "c": 10.315}, "sites": [["Sr", "2a", 0, 0, 0], ["Ni", "2c", 0, 0.5, 0.25], ["Ag", "2d", 0, 0.5, 0.75], ["Ge", "4e", 0, 0, 0.3745]], "relaxed_in": "r²SCAN", "starting_structure": "a calculated one from the Open Quantum Materials Database"}, "ground_state": {"method": "r²SCAN", "program": "dft", "energy_above_hull_meV_per_atom": 107, "magnetic_order": "none"}, "notes_on_the_results": {"notes": ["The plasma frequency is 4.59 eV in the ab plane and 5.38 along c, with a root mean square of 4.87. On their own k-mesh, these sums have 0.59 states per eV and atom at the Fermi level.", "The resistivity times λ is 13.2 × 10⁻¹⁶ Ω m² in the ab plane and 11.4 along c, with a harmonic mean of 12.5."]}, "run_times": {"this_property": ["r²SCAN single point with band energies, 3 runs (5 atoms, 512 k-points): from 20 s (bands at 89 k-points) to 45 s (bands at 320 k-points) on 4 vCPUs (Intel Xeon), summing to 93 s.", "BoltzTraP2, band interpolation and Boltzmann transport, 2 runs (5 atoms, 4 bands): 7 s (89 irreducible k-points) and 7 s (180 irreducible k-points) on 4 vCPUs (AMD EPYC).", "Together these used 7.1 vCPU-minutes."]}}